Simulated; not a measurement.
{"formula": "Hf2SnC", "space_group": "P6_3/mmc", "property": "relaxed structure and ground state", "method": {"name": "r²SCAN+D4", "program": "dft", "in_general": "The crystal is relaxed with density functional theory in a plane-wave PAW code, using r²SCAN+D4, with spin. That is r²SCAN, a meta-GGA functional, with the D4 correction for dispersion forces. DFT starts from a learned potential's guess (PET-MAD or PET-OMat) where that lies near the starting structure, and from the starting structure too where the guess goes far. A few collinear magnetic orders are tried wherever a moment survives, and the relaxation keeps the starting symmetry unless such an order lowers it. All this is at 0 K, for perfectly ordered crystals, without zero-point energy, spin–orbit coupling or a Hubbard U. D4 adds an attraction between pairs of atoms, whose strength goes by their elements, their numbers of neighbours and their estimated charges, and a term for triples. For many elements the pairs' strength can change abruptly with the number of neighbours, which put steps of up to 40 meV per atom in the energies of their measured crystals as we scaled the cells. Such steps turned up with Be, Na, Mg, K, Ca, Cr, Mn, Fe, Co, Ni, Rb, Sr, Tc, Ru, Pd, In, Sn, Cs, Ba, Eu, Re, Os, Tl and Pb, though seldom with some of them. Smaller ones, of up to about 7 meV per atom, also turned up with some of the other elements, most often Mo and W.", "caveats": ["Grey tin, the reference for Sn, really lies about 0.02 eV per atom below white tin, the metal (Mehl et al., arXiv:2010.07168), and r²SCAN makes that 0.13. So a metal's formation energy can be about 0.1 eV too high for each Sn atom, as our fit to measured intermetallics also finds, with a wide scatter. That changes its energy above competing phases only as far as elemental Sn is one of those competing phases."]}, "notes": ["Grey tin, the reference for Sn, really lies about 0.02 eV per atom below white tin, the metal (Mehl et al., arXiv:2010.07168), and r²SCAN makes that 0.13. So a metal's formation energy can be about 0.1 eV too high for each Sn atom, as our fit to measured intermetallics also finds, with a wide scatter. That changes its energy above competing phases only as far as elemental Sn is one of those competing phases.", "The dispersion term of r²SCAN+D4 can change abruptly with an atom's number of neighbours. As we scaled measured crystals' cells, this put steps of up to 7 meV per atom in the energies of some with Sn. We didn't check this crystal or its elements' references for such a step. One could make its cell and energy wrong."], "values": {"volume_Å3_per_atom": 17.21, "density_g_per_cm3": 11.76, "formation_energy_eV_per_atom": -0.854, "band_gap_eV": 0.0, "magnetic_order": "none"}, "structure": {"cell": {"a": 3.322, "c": 14.408}, "sites": [["Hf", "4f", "1/3", "2/3", 0.5851], ["Sn", "2c", "1/3", "2/3", 0.25], ["C", "2a", 0, 0, 0]], "relaxed_in": "r²SCAN+D4", "starting_structure": "a calculated one from the Materials Project", "before_relaxation": {"space_group": "P6_3/mmc", "cell": {"a": 3.327, "c": 14.416}, "sites": [["Hf", "4f", "1/3", "2/3", 0.5844], ["Sn", "2c", "1/3", "2/3", 0.25], ["C", "2a", 0, 0, 0]]}}, "notes_on_the_results": {"notes": ["Relaxed Hf₂SnC: space group P6_3/mmc, 8 atoms in the primitive cell, 17.21 Å³ per atom, 11.76 g/cm³", "Neighbours: Hf has 3 C at 2.28 Å, 3 Sn at 3.05 Å and 9 Hf (3 at 3.11 and 6 at 3.32 Å). Sn has 6 Hf at 3.05 Å and 6 Sn at 3.32 Å [anticuboctahedron]. C has 6 Hf at 2.28 Å [CHf₆ octahedron, angles 86 to 94°].", "Formation energy: −0.854 eV per atom, from hcp Hf (space group P6_3/mmc), grey Sn (space group Fd-3m) and graphite (space group P6_3/mmc).", "Magnetism: no moments. No lower state came from starting with parallel spins.", "Band gap (r²SCAN+D4): none, so it is a metal. The density of states at the Fermi level, averaged over about 0.1 eV, is 0.37 per eV per atom."]}, "run_times": {"this_calculation": ["r²SCAN+D4 single point, 5 runs (8 atoms): from 5 s (363 k-points, light settings) to 10 s (900 k-points) on 4 vCPUs (AMD EPYC), summing to 37 s.", "r²SCAN+D4 relaxation (8 atoms, 363 k-points, 6 steps): 9 s on 4 vCPUs (AMD EPYC).", "r²SCAN+D4 relaxation (8 atoms, 900 k-points, 5 steps): 8 s on 16 vCPUs (AMD EPYC).", "r²SCAN+D4 single point with band energies (8 atoms, 432 k-points, bands at 150 k-points): 12 s on 4 vCPUs (AMD EPYC).", "Together these used 6.0 vCPU-minutes."]}}